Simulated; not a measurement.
{"title": "HCl breaking the Ge–Ge back bond of (*Ge)₂GeCl₂, on Si₀.₅Ge₀.₅(100)-(2×1), with one Cl on each dimer atom (after 1 HCl), at site 3", "sort": "cleavage of a back bond", "process": "chemical etching, by neutral molecules or atoms in a vacuum, with no ions, light or solvent", "equation": "(*Ge)₂GeCl₂ + HCl(g) → (*Ge)GeCl₃ + *GeH", "notation": "A star marks an atom that is bound to the rest of the solid, a dot a dangling bond, and (g) one molecule or atom in the gas.", "surface": "Si₀.₅Ge₀.₅(100)-(2×1), with one Cl on each dimer atom. The surface had already been through (*Ge)₂(*SiCl)GeCl + HCl(g) → (*Ge)₂GeCl₂ + *SiHCl. Each earlier step gave the lowest such product that a search found, whatever its barrier.", "molecules": ["HCl, hydrogen chloride"], "series": [{"series": "A molecule breaks one of a surface atom's bonds (the etchant: HCl; the proton's relay: none; the atom's end groups: Cl₂; the atom's bonds to the solid: 2; the earlier steps: 1 × HCl; the kind of bond: one to the solid)", "what_changes": "the surface and its site, and where an atom has unlike bonds the one that breaks", "here": "Si₀.₅Ge₀.₅(100)-(2×1), with one Cl on each dimer atom; site 3; (*Ge)₂GeCl₂; bond to *Ge (a back bond)"}, {"series": "A molecule breaks one of a surface atom's bonds (the etchant: HCl; the proton's relay: none; the surface: Si₀.₅Ge₀.₅(100)-(2×1), with one Cl on each dimer atom; the site: 3; the atom's end groups at first: Cl; the kind of bond: one to the solid; the earlier steps' gas: HCl)", "what_changes": "the number of earlier steps on that atom, and where an atom has unlike bonds the one that breaks", "here": "1, (*Ge)₂GeCl₂, bond to *Ge (a back bond)"}], "method": {"slab": "The slab was cut from the bulk crystal, with 7 atomic layers and an H-capped back. The lowest 2 layers and their H are held. For this record DFT relaxed all but the 32 held atoms of the slab's 82 (Ge₂₈Si₂₈H₁₇Cl₉), in a periodic cell of 11.07 by 11.07 Å at 90° (1.22 nm²) that is 27.5 Å high. The cell's sides and the held atoms' places were set beforehand, with our DFT code, another plane-wave PAW code.", "dft": "Plane-wave PAW DFT in VASP 6.6.1, with a cutoff of 500 eV, a 2×2 mesh of k-points shifted from Γ by 0.5 and 0.5 of a step, Gaussian smearing of 0.01 eV and a dipole correction. Each gas is one molecule in a box, at the same cutoff. The PAW datasets are VASP's Cl_h, Ge_GW, Ge_d, H_GW and Si, whose projectors are applied in real space on slabs. Of an element's two, the one with the d shell as valence is for its atoms in the bonds that the search named, those that leave, those bound to N, O or F before the step, and a gas's. Structures were converged on r²SCAN+rVV10's own forces, to 0.03 eV/Å unless a doubt says otherwise, by our optimiser, in which a learned potential only chooses the next point. A few later relaxations took BFGS steps instead. Each energy is then a single point from a fresh start, with its total moment held at a whole number. Where a closed shell on a slab had orbitals that polarise easily, or a narrow gap, a start with opposed moments was tried too, and a triplet if that won, if the gap was narrow or, in r²SCAN+rVV10, if one atom had filled and empty levels close together. A molecule with a small gap was tried at other total moments. Other methods began from r²SCAN+rVV10's moments, and on a slab kept an open shell's total. The lowest state is given, and that search can miss a lower one. The values in HSE06-D3(BJ), rev-vdW-DF2 and RPBE are such single points on r²SCAN+rVV10's structures, and not those methods' own minima or saddles. RPBE has no dispersion term, so can put a state that dispersion binds, as it does a large adsorbed molecule, far too high. Short launches in RPBE start each run, seed its spins, and print the charges of r²SCAN+rVV10's orbitals, which they then hold still. Their energies and forces, of which VASP can warn, aren't used. HSE06's exact exchange is on VASP's coarser grid (PRECFOCK = Fast), which by an estimate puts about 1% of such cases off by 0.02 to 0.05 eV, or over 10% of a small value.", "search": "Paths were searched with the potential PET-MAD (PET-MAD-S 1.6, learned from r²SCAN without spin), with D3(BJ) added. From 2 choices of reacting atoms it relaxed 111 poses with the bonds half made, tried to climb from 4 of them to saddles, and drove the bonds from 10 other starts, and found 13 paths, repeats included. 8 of the lowest paths were then tried in DFT. The record gives one that runs downhill from the gas if there is one, and otherwise the lowest, preferring those without side reactions. Each saddle has a negative curvature in DFT, and was followed down on both sides. A lower path, or another reaction altogether, may exist. Any barrier between the gas and the path's start wasn't searched for in DFT. Beside those counts, a second search from 22 new starts, with another learned potential, offered DFT two further paths. The path that is given came from it. The lowest product was also sought by a second search, from new starts. DFT also relaxed another form of the surface before the step, which was built by exchanging the places of unlike groups on one or two atoms.", "clusters": "A value “on a cluster” is the slab's in HSE06-D3(BJ), plus the named method's less HSE06-D3(BJ)'s on H13Cl3Ge3Si3, which is cut from each structure around the reacting atoms, with H on its 12 cut bonds. A gas is its own cluster. Those runs are PySCF's, all-electron and scalar-relativistic (X2C), with density fitting and no counterpoise correction. The functionals are in x2c-TZVPPall with added diffuse functions, and the VV10 and rVV10 terms are evaluated on densities that were converged without them. Whatever the cluster leaves out, such as most of a molecule's binding by dispersion, stays the hybrid's. As a test of the cut, the change from r²SCAN+rVV10 to HSE06-D3(BJ) in the barrier differs by 0.04 eV between cluster and slab, or 3% of that value. In six steps of deposition, ωB97M-V's values on a cluster lay a mean 0.07 eV (6%) from its values on the whole slab in our DFT code, mostly binding more, and 0.19 eV (25%) for one adsorption.", "zero_point_terms": "They are harmonic, from the vibrations of 10 atoms at and around the reacting bonds, with all the others held. DFT's are from central differences of 0.03 Å, which soften the turning of an X–H, so that a free H₂'s or HF's reads up to about 200i cm⁻¹. "}, "known_errors": ["Where 17 saddles from the same search were set against experiments, mostly for small molecules on silicon and metals, r²SCAN+rVV10's energy from the gas was off by 0.38 eV on average (70% of their mean size), and too low in 16. Against seven measured activation energies of eliminations from silanes, halodisilanes and germanes in the gas, r²SCAN+rVV10 with zero-point terms was off by 0.18 eV on average (8%), and missed our mark on the changes between like reactions (0.28 eV off, or about 100% of their mean size). On those molecules ωB97M-V (7%) and CCSD(T) (5%) met our marks. The highest step of one atom's removal didn't predict the measured activation energies of eight whole etches of Si and SiO₂, and missed our mark. Three of those, all by halogens or their atoms, had a stage for which no path to a stable product was found, and the other five were off by 0.8 eV on average (about 80%). These checks, and any counts of repeated searches, are from calculations in our DFT code, another code. The quickest 26 of 28 steps that were searched afresh in both codes had the same sort of outcome, though in one a search found only a part of the path. Their r²SCAN+rVV10 barriers and other energies differed by a mean 0.018 eV (under 2%), and by at most 0.05 eV but for two reaction energies (0.13 and 0.28 eV), whose searches probably found different products. The other 2 weren't compared.", "In a random 44 steps with a whole barrier, a harder search from another seed moved that by a mean 0.04 eV (3%), and lowered no highest saddle by over 0.05 eV, but in two it found only a barrier 0.3 or 0.5 eV (5 or 48%) higher. Of eight with a partial or stray path, it lowered one by 1.05 eV (75% of those barriers' mean). Of 11 with no barrier, it gave a saddle in one. ", "Energies are electronic ones, extrapolated to no smearing, with no zero-point, thermal or entropy terms and no spin–orbit coupling. They hold for this slab and coverage, and the slab's size wasn't varied for this case.", "A surface that earlier steps prepared may not be in its lowest form. "], "doubts": ["The alloy is one random arrangement, with each layer half Ge and every dimer Si–Ge, whereas Ge gathers at a real face.", "Some of these results are doubtful; see the notes after them."], "reacting_bonds": {"mechanism_searched": "The reacting Ge atom gains Cl, and the Ge atom from which it parts gains H.", "site_and_mechanism": "directly", "bonds_to_form": ["Ge52–Cl83", "Ge45–H84"], "bonds_to_break": ["Cl83–H84", "Ge52–Ge45"]}, "outcome": "One saddle was found on the path.", "values": [{"quantity": "barrier", "definition": "The energy of the saddle less that of the path's start.", "eV": {"r²SCAN+rVV10": 1.61, "HSE06-D3(BJ)": 1.77, "rev-vdW-DF2": 1.4, "RPBE": 1.85, "ωB97M-V on a cluster": 2.05}, "agreement": "The slab's 3 methods with dispersion span 0.37 eV, or 23% of r²SCAN+rVV10's value.", "zero_point_term_to_add_eV": {"r²SCAN+rVV10": -0.04}}, {"quantity": "saddle's energy from the gas", "definition": "The energy of the saddle less that of the reactants apart. It's negative where the saddle lies below the gas's level.", "eV": {"r²SCAN+rVV10": 1.4, "HSE06-D3(BJ)": 1.57, "rev-vdW-DF2": 1.22, "RPBE": 1.91, "ωB97M-V on a cluster": 1.87}, "agreement": "The slab's 3 methods with dispersion agree on the sign, and span 0.35 eV, or 25% of r²SCAN+rVV10's value. RPBE, without dispersion, has the same sign as r²SCAN+rVV10.", "zero_point_term_to_add_eV": {"r²SCAN+rVV10": -0.02}}, {"quantity": "reverse barrier", "definition": "The energy of the saddle less that of the path's end.", "eV": {"r²SCAN+rVV10": 1.64, "HSE06-D3(BJ)": 1.66, "rev-vdW-DF2": 1.41, "RPBE": 1.47, "ωB97M-V on a cluster": 2.03}, "agreement": "The slab's 3 methods with dispersion span 0.25 eV, or 15% of r²SCAN+rVV10's value.", "zero_point_term_to_add_eV": {"r²SCAN+rVV10": -0.08}}, {"quantity": "largest rise", "definition": "Each method's own largest rise from one state to a later one, between the reactants and the products, among the states that it calculated. In r²SCAN+rVV10 it's from the path's start to the saddle.", "eV": {"r²SCAN+rVV10": 1.61, "HSE06-D3(BJ)": 1.77, "rev-vdW-DF2": 1.4, "RPBE": 1.91, "ωB97M-V on a cluster": 2.05}, "agreement": "The slab's 3 methods with dispersion span 0.37 eV, or 23% of r²SCAN+rVV10's value.", "zero_point_term_to_add_eV": {"r²SCAN+rVV10": -0.04}}, {"quantity": "adsorption energy", "definition": "The energy of the path's start less that of the reactants apart. It's negative where the gas binds, before it reacts. Only places near the reacting sites were searched.", "eV": {"r²SCAN+rVV10": -0.2, "HSE06-D3(BJ)": -0.2, "rev-vdW-DF2": -0.19, "RPBE": 0.06, "ωB97M-V on a cluster": -0.18}, "agreement": "The slab's 3 methods with dispersion agree on the sign, and span 0.01 eV, or 5% of r²SCAN+rVV10's value. RPBE, without dispersion, has the opposite sign to r²SCAN+rVV10.", "zero_point_term_to_add_eV": {"r²SCAN+rVV10": 0.02}}, {"quantity": "reaction energy"}, {"quantity": "reaction energy, from a lower form of the surface"}], "rate_constants": {"about": "log₁₀ of rates in s⁻¹ over one saddle at one site, by harmonic transition-state theory. Each takes its method's energies, and r²SCAN+rVV10's quantum vibrations of the atoms that the zero-point terms cover, with those under 50 cm⁻¹ raised to that. The spread is that of the methods with dispersion. It isn't the whole error, since tunnelling, other paths, anharmonic motion and the other atoms' entropy are left out. None is given where a barrier is too low for the theory, or from a molecule that the method binds by under 3kT. They haven't been checked against measurements, and aren't rates of growth or etching.", "tables": [{"of": "From the gas over the saddle. It's for a free site and an ideal gas at 1 Torr, and holds while adsorbed molecules mostly desorb again. None is given where they would mostly fill the site.", "rates": [{"celsius": 25, "log10_per_second": {"r²SCAN+rVV10": -20.7, "HSE06-D3(BJ)": -23.5, "rev-vdW-DF2": -17.6, "RPBE": -29.4, "ωB97M-V on a cluster": -28.6}, "spread_in_decades": 11.0}, {"celsius": 250, "log10_per_second": {"r²SCAN+rVV10": -10.7, "HSE06-D3(BJ)": -12.3, "rev-vdW-DF2": -8.9, "RPBE": -15.6, "ωB97M-V on a cluster": -15.2}, "spread_in_decades": 6.3}, {"celsius": 600, "log10_per_second": {"r²SCAN+rVV10": -5.2, "HSE06-D3(BJ)": -6.1, "rev-vdW-DF2": -4.1, "RPBE": -8.1, "ωB97M-V on a cluster": -7.9}, "spread_in_decades": 3.8}]}, {"of": "From the path's start over the saddle. The molecule can desorb instead, so this doesn't rank gases by how readily they react.", "rates": [{"celsius": 25, "log10_per_second": {"r²SCAN+rVV10": -15.1, "HSE06-D3(BJ)": -18.0, "rev-vdW-DF2": -11.7, "RPBE": null, "ωB97M-V on a cluster": -22.7}, "spread_in_decades": 11.0}, {"celsius": 250, "log10_per_second": {"r²SCAN+rVV10": -3.9, "HSE06-D3(BJ)": -5.5, "rev-vdW-DF2": -2.0, "RPBE": null, "ωB97M-V on a cluster": -8.2}, "spread_in_decades": 6.2}]}, {"of": "Backwards from the path's end over the saddle.", "rates": [{"celsius": 25, "log10_per_second": {"r²SCAN+rVV10": -13.6, "HSE06-D3(BJ)": -14.0, "rev-vdW-DF2": -9.7, "RPBE": -10.8, "ωB97M-V on a cluster": -20.2}, "spread_in_decades": 10.5}, {"celsius": 250, "log10_per_second": {"r²SCAN+rVV10": -2.0, "HSE06-D3(BJ)": -2.3, "rev-vdW-DF2": 0.2, "RPBE": -0.5, "ωB97M-V on a cluster": -5.8}, "spread_in_decades": 6.0}, {"celsius": 600, "log10_per_second": {"r²SCAN+rVV10": 4.1, "HSE06-D3(BJ)": 4.0, "rev-vdW-DF2": 5.5, "RPBE": 5.1, "ωB97M-V on a cluster": 1.9}, "spread_in_decades": 3.6}]}]}, "notes": ["A separate search over sites and conformers found no product of this equation alone that lies more than 0.05 eV below this path's."], "states": {"about": "All of these are r²SCAN+rVV10's, unless a key names another method. An atom's number is its place in the cell, and a bonded neighbour is any atom within about 1.3 times the sum of the covalent radii, which at a saddle can be a mere contact. Energies count from the surface before the step, with any arriving gas far away. An imaginary wavenumber is from DFT's curvature along a direction that the optimiser's model gave, so its size is roughly a lower limit. Stiff vibrations are the harmonic ones above 1300 cm⁻¹, of the atoms around the reacting bonds alone. A slab's gap and edges are those of the whole thin slab at its k-points, surface states and underside included, so they aren't the material's own. Those points omit Γ, so they can overstate even the slab's gap, and serve only to compare states. Where a molecule has no bound empty level, its LUMO is a state of its box. The dipole is the whole cell's, and is positive where its positive end is on top. Bader's charges are left out where their basins were doubtful, and on a slab with covalent bonds between like atoms, where their signs can mislead. Hirshfeld's are on another scale, and are usually several times smaller. ", "in_order": [{"state": "the surface before the step", "is": "a minimum", "lengths_Å": {"Ge52–Ge45": 2.46}, "bonded_neighbours_Å": {"Ge45": "Si53 2.38, Si37 2.41, Si40 2.45, Ge52 2.46", "Ge52": "Cl81 2.17, Cl76 2.18, Ge44 2.45, Ge45 2.46"}, "hirshfeld_charges_e": {"Ge45": -0.01, "Ge52": 0.2}, "gap_eV": {"r²SCAN+rVV10": 1.51, "HSE06-D3(BJ)": 1.93}, "band_edges_from_the_vacuum_eV": {"r²SCAN+rVV10": {"highest_filled": -6.32, "lowest_empty": -4.81}, "HSE06-D3(BJ)": {"highest_filled": -6.62, "lowest_empty": -4.69}}, "dipole_e_Å": -0.91}, {"state": "the arriving gas", "is": "a molecule of HCl", "lengths_Å": {"Cl83–H84": 1.28}, "stiff_vibrations_per_cm": [2979], "bonded_neighbours_Å": {"Cl83": "H84 1.28", "H84": "Cl83 1.28"}, "hirshfeld_charges_e": {"Cl83": -0.11, "H84": 0.11}, "homo_lumo_gap_eV": {"r²SCAN+rVV10": 7.79, "HSE06-D3(BJ)": 8.3}}, {"state": "the path's start", "is": "a minimum", "energy_eV": -0.2, "lengths_Å": {"Ge52–Cl83": 4.92, "Ge45–H84": 4.94, "Cl83–H84": 1.28, "Ge52–Ge45": 2.46}, "stiff_vibrations_per_cm": [2888], "bonded_neighbours_Å": {"Ge45": "Si53 2.39, Si37 2.41, Si40 2.45, Ge52 2.46", "Ge52": "Cl81 2.17, Cl76 2.19, Ge44 2.45, Ge45 2.46", "Cl83": "H84 1.28", "H84": "Cl83 1.28"}, "hirshfeld_charges_e": {"Ge45": -0.01, "Ge52": 0.2, "Cl83": -0.12, "H84": 0.06}, "gap_eV": {"r²SCAN+rVV10": 1.51, "HSE06-D3(BJ)": 1.93}, "dipole_e_Å": -1.09}, {"state": "the saddle", "is": "a saddle", "energy_eV": 1.4, "lengths_Å": {"Ge52–Cl83": 2.5, "Ge45–H84": 2.08, "Cl83–H84": 1.38, "Ge52–Ge45": 3.32}, "angles_deg": {"H84–Cl83–Ge52": 76, "Ge45–Ge52–Cl83": 70, "Cl83–H84–Ge45": 163, "Ge52–Ge45–H84": 50}, "imaginary_wavenumber_per_cm": 229, "stiff_vibrations_per_cm": [1626], "bonded_neighbours_Å": {"Ge45": "Si53 2.43, Si40 2.44, Si37 2.45", "Ge52": "Cl81 2.17, Cl76 2.17, Cl83 2.50, Ge44 2.48", "Cl83": "H84 1.38, Ge52 2.50", "H84": "Cl83 1.38"}, "hirshfeld_charges_e": {"Ge45": -0.07, "Ge52": 0.26, "Cl83": 0.04, "H84": 0.03}, "gap_eV": {"r²SCAN+rVV10": 0.64, "HSE06-D3(BJ)": 0.99}, "dipole_e_Å": -0.78}, {"state": "the path's end", "is": "a minimum", "energy_eV": -0.24, "lengths_Å": {"Ge52–Cl83": 2.15, "Ge45–H84": 1.53, "Cl83–H84": 2.74, "Ge52–Ge45": 4.0}, "stiff_vibrations_per_cm": [2104], "bonded_neighbours_Å": {"Ge45": "H84 1.53, Si53 2.39, Si37 2.39, Si40 2.40", "Ge52": "Cl83 2.15, Cl81 2.15, Cl76 2.16, Ge44 2.49", "Cl83": "Ge52 2.15", "H84": "Ge45 1.53"}, "hirshfeld_charges_e": {"Ge45": 0.03, "Ge52": 0.29, "Cl83": -0.09, "H84": -0.08}, "gap_eV": {"r²SCAN+rVV10": 1.65, "HSE06-D3(BJ)": 2.07}, "dipole_e_Å": -0.92}]}, "structures": {"about": "Positions in Å of the reacting groups and the atoms that hold them, with the vacuum along +z. The minima and saddles are r²SCAN+rVV10's. The slab is periodic in its plane, so two bonded atoms may be printed a cell apart.", "the path's start": "Si37 8.24 5.53 12.42; Si40 11.11 2.74 12.60; Ge44 6.80 1.40 13.95; Ge45 9.66 4.24 13.88; Ge52 8.25 2.82 15.31; Si53 10.55 6.03 15.17; Cl76 9.70 1.35 16.05; Cl81 7.72 3.48 17.31; Cl83 10.88 2.65 19.47; H84 10.36 2.28 18.35", "the saddle": "Si37 8.28 5.47 12.49; Si40 11.08 2.82 12.57; Ge44 6.69 1.24 13.91; Ge45 9.55 4.05 14.02; Ge52 7.80 2.01 15.98; Si53 10.57 6.00 15.05; Cl76 8.30 0.02 16.69; Cl81 6.38 2.74 17.45; Cl83 9.72 2.98 17.27; H84 9.80 3.59 16.03", "the path's end": "Si37 8.27 5.57 12.35; Si40 11.13 2.76 12.50; Ge44 6.77 1.30 14.10; Ge45 9.67 4.21 13.73; Ge52 7.77 1.83 16.32; Si53 10.55 5.95 15.11; Cl76 8.14 -0.20 16.95; Cl81 6.33 2.68 17.67; Cl83 9.61 2.81 16.84; H84 8.62 3.28 14.33"}, "notes_on_the_results": {"doubts": ["The layer is crowded, with a Cl of the reacting atom 2.94 Å from another atom's, and the energies include that strain or its relief."]}, "run_times": ["search for the lowest product with the learned potential PET-MAD and D3(BJ), 2 runs (82 to 84 atoms): 138 to 197 s each on 16 vCPUs (AMD EPYC, Intel Xeon).", "relaxations with the learned potential PET-MAD and D3(BJ) (82 atoms): 122 s on 8 vCPUs (AMD EPYC).", "search for the step's paths with the learned potential PET-MAD and D3(BJ) (84 atoms): 922 s on 16 vCPUs (AMD EPYC).", "starts for a second search with the learned potential PET-MAD and D3(BJ) (84 atoms): 186 s on 8 vCPUs (AMD EPYC).", "searches for saddles and their ends with a learned potential, and not DFT (84 atoms): 44 s on one shared H100.", "single points on a second search's paths with the learned potential PET-MAD and D3(BJ) (84 atoms): 37 s on 4 vCPUs (Intel Xeon).", "first guesses at the step's saddles with the learned potential PET-MAD and D3(BJ) (84 atoms): 175 s on 16 vCPUs (AMD EPYC).", "relaxations with a learned potential, and not DFT (84 atoms): 35 s on one shared H100.", "checks of the proposed structures with the learned potential PET-MAD and D3(BJ) (84 atoms): 26 s on 8 vCPUs (AMD EPYC).", "single points of a molecule or a capped cluster in HSE06-D3(BJ), ωB97M-V, r²SCAN+rVV10, in a triple-zeta basis, in PySCF, 4 runs (20 to 22 atoms): 162 to 210 s each on 16 vCPUs (AMD EPYC).", "single points of a molecule or a capped cluster in HSE06-D3(BJ), ωB97M-V, r²SCAN+rVV10, in a triple-zeta basis, in PySCF (2 atoms): 6 s on 8 vCPUs (AMD EPYC)."]}